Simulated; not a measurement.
{"material": "amorphous Sc₀.₇Ti₀.₃O₁.₆₅ on 4H-SiC", "family": "amorphous insulators on GaN and silicon carbide", "design": {"channel": "4H-SiC", "host": "Sc", "guest": "Ti", "share": 0.3, "nitrogen": 0}, "what": "one cell of amorphous Sc₀.₇Ti₀.₃O₁.₆₅", "formula": "Sc28Ti12O66", "method": "Quenched from the melt with the learned potential PET-MAD, which also gave the vibrations, and relaxed with its cell in r²SCAN (our DFT code). The gap with vibrations is from one snapshot, so its difference from the gap at rest is noisy. A gap is at Γ. It passes over one filled level for every 20 anions, and up to as many empty ones that are spread over fewer than ten atoms. The optical permittivity is from r²SCAN in VASP.", "check_against_measurements": {"summary": "Barriers for holes were compared with 18 photoemission values from three groups, mostly of simple oxides on GaN. A change of insulator within one group's values was 0.63 eV off, against 1.03 eV for predicting no change, but among the metal oxides alone it was hardly better than predicting no change. Barriers for electrons failed the same check (1.6 eV off, no better than no change), and oxynitrides, the interface's own dipole and the other properties are unchecked.", "properties": {"barrier for holes": {"bar": "missed, with an error in a change of 0.63 eV, where 0.5 was allowed and predicting no change gives 1.03", "least_change_taken_as_resolved": "0.65 eV"}}, "failed": {"barrier for electrons": "an error in a change of 1.63 eV, against a bar of 0.50 and 1.60 for predicting no change"}}, "known_limit": "Against 12 measured cases on GaN and SiC, ten of this method's conduction edges were within about 0.8 eV, as often high as low. MgO's was about 3 eV too low, and that of an oxide of Al and Ti 1.5 eV too high. So a change in the barrier for electrons between insulators was no better than predicting none.", "caveats": ["By our own rule, a cell is partly crystallised if its cations' strongest Bragg peak is over half a perfect crystal's. Glassy ones have 0.15 to 0.4 of it, and some lie between.", "The hybrid's gaps of these glasses can miss those of real films by about 2 eV either way. Silica's is 9.9 eV against a measured 8.9 (Afanas'ev and Stesmans, 2000), and MgO's barriers on GaN are 2.3 eV for holes and 0.1 for electrons, against a measured 1.2 and 2.8 (Supardan and colleagues, 2019)."], "quench_ps": 14.4, "partly_crystallised": false, "density_g_cm3": 3.446, "optical_permittivity_zz": 4.224, "gap_ev": {"r2scan": 3.81, "hse06": 4.951, "dielectric_dependent_pbe0": 5.59, "dielectric_dependent_pbe0_with_vibrations": 5.399}, "cations": {"Sc": {"anions_around": 5.821, "median_bond_angstrom": 2.11}, "Ti": {"anions_around": 5.0, "median_bond_angstrom": 1.885}}, "largest_force_left_ev_angstrom": 0.068, "structure_from_learned_potential": {"lattice_angstrom": [[11.172, 0.0, 0.0], [0.0, 11.172, 0.0], [0.0, 0.0, 11.172]], "sites_fractional": [["O", 0.8487, 0.1176, 0.2842], ["O", 0.5744, 0.1211, 0.2669], ["O", 0.8702, 0.3323, 0.9612], ["O", 0.0235, 0.0012, 0.4491], ["O", 0.7555, 0.0866, 0.0477], ["O", 0.1961, 0.1941, 0.9583], ["Sc", 0.5539, 0.4294, 0.0078], ["Sc", 0.7199, 0.2204, 0.9114], ["Sc", 0.8531, 0.5288, 0.9974], ["Sc", 0.1088, 0.5934, 0.4172], ["Sc", 0.3014, 0.1169, 0.8281], ["Sc", 0.3917, 0.8164, 0.3517], ["Sc", 0.0806, 0.4683, 0.1742], ["O", 0.6657, 0.6299, 0.7039], ["O", 0.2196, 0.7989, 0.2175], ["O", 0.2239, 0.968, 0.9034], ["Sc", 0.4742, 0.4079, 0.7492], ["O", 0.9692, 0.1646, 0.1069], ["O", 0.9945, 0.9351, 0.6905], ["Sc", 0.9042, 0.8413, 0.8305], ["O", 0.4406, 0.0283, 0.7432], ["O", 0.8899, 0.4929, 0.7875], ["Ti", 0.7331, 0.1784, 0.6409], ["Sc", 0.2793, 0.3609, 0.9905], ["O", 0.4378, 0.3466, 0.3711], ["O", 0.8901, 0.7253, 0.6629], ["O", 0.8032, 0.5068, 0.5208], ["O", 0.3319, 0.3096, 0.8184], ["O", 0.6665, 0.2997, 0.0851], ["Ti", 0.567, 0.9686, 0.8315], ["Ti", 0.8854, 0.009, 0.1129], ["Sc", 0.8518, 0.5169, 0.3303], ["O", 0.018, 0.4632, 0.3435], ["Sc", 0.6539, 0.4105, 0.4714], ["O", 0.4297, 0.683, 0.217], ["O", 0.9883, 0.8843, 0.2197], ["O", 0.6905, 0.0687, 0.4929], ["O", 0.7281, 0.3583, 0.3233], ["Sc", 0.1408, 0.8781, 0.0285], ["O", 0.6697, 0.5743, 0.0082], ["O", 0.4363, 0.5168, 0.9038], ["O", 0.7673, 0.6616, 0.2452], ["Ti", 0.8139, 0.5845, 0.668], ["Sc", 0.3832, 0.6763, 0.8381], ["O", 0.3614, 0.3487, 0.6067], ["Ti", 0.8612, 0.7991, 0.2869], ["O", 0.9625, 0.9426, 0.9868], ["Sc", 0.9714, 0.8275, 0.5396], ["O", 0.1271, 0.7492, 0.5297], ["O", 0.1957, 0.2131, 0.4717], ["Sc", 0.074, 0.1339, 0.5837], ["O", 0.0746, 0.7777, 0.8714], ["O", 0.5279, 0.0269, 0.9716], ["Ti", 0.6668, 0.7363, 0.9071], ["O", 0.2695, 0.7318, 0.9913], ["O", 0.3097, 0.812, 0.6935], ["O", 0.9511, 0.6892, 0.3818], ["O", 0.8243, 0.8822, 0.4259], ["O", 0.2281, 0.5241, 0.0585], ["O", 0.8296, 0.6928, 0.9055], ["Sc", 0.365, 0.9608, 0.5893], ["O", 0.3686, 0.6708, 0.4569], ["O", 0.217, 0.0563, 0.6749], ["O", 0.4402, 0.1096, 0.4873], ["O", 0.1715, 0.3146, 0.1573], ["O", 0.2823, 0.9349, 0.4218], ["Sc", 0.4199, 0.5306, 0.3406], ["Sc", 0.538, 0.2958, 0.2191], ["Sc", 0.6132, 0.9762, 0.1275], ["Ti", 0.9567, 0.3466, 0.8189], ["O", 0.8856, 0.1605, 0.5509], ["O", 0.6304, 0.3007, 0.6087], ["Sc", 0.6109, 0.6528, 0.1639], ["Ti", 0.2816, 0.6649, 0.1477], ["O", 0.0639, 0.2786, 0.6979], ["Sc", 0.8198, 0.2736, 0.1708], ["O", 0.178, 0.0262, 0.1612], ["Sc", 0.1595, 0.8914, 0.7555], ["O", 0.7696, 0.9029, 0.1831], ["O", 0.5371, 0.4873, 0.1987], ["O", 0.2288, 0.5854, 0.7754], ["Sc", 0.1982, 0.4029, 0.7057], ["Ti", 0.5582, 0.0269, 0.4021], ["O", 0.7247, 0.8842, 0.85], ["Sc", 0.1264, 0.6049, 0.9223], ["O", 0.5042, 0.87, 0.5084], ["O", 0.5701, 0.5653, 0.4444], ["O", 0.4341, 0.5877, 0.676], ["O", 0.1016, 0.4185, 0.8784], ["O", 0.5333, 0.9044, 0.2821], ["O", 0.1706, 0.5056, 0.5578], ["O", 0.5224, 0.7934, 0.8245], ["Ti", 0.3488, 0.2528, 0.4811], ["O", 0.8289, 0.248, 0.7572], ["O", 0.0072, 0.5978, 0.0575], ["O", 0.6082, 0.7949, 0.0493], ["Sc", 0.1402, 0.9424, 0.3154], ["Sc", 0.2626, 0.6543, 0.6083], ["Sc", 0.5354, 0.6868, 0.5728], ["O", 0.4252, 0.3136, 0.0798], ["O", 0.6678, 0.0949, 0.7667], ["O", 0.5995, 0.3411, 0.8567], ["Ti", 0.855, 0.0542, 0.4262], ["O", 0.2282, 0.5611, 0.279], ["O", 0.886, 0.4399, 0.1634], ["Ti", 0.13, 0.1704, 0.1014]]}, "structure_after_r2scan": {"lattice_angstrom": [[11.484, 0.084, 0.033], [0.084, 11.007, -0.072], [0.033, -0.072, 11.014]], "sites_fractional": [["O", 0.8433, 0.1214, 0.2803], ["O", 0.5777, 0.1172, 0.2669], ["O", 0.8638, 0.3354, 0.9629], ["O", 0.021, 0.0, 0.4436], ["O", 0.7581, 0.0871, 0.0426], ["O", 0.1908, 0.194, 0.9568], ["Sc", 0.5562, 0.433, 0.0096], ["Sc", 0.7171, 0.2219, 0.9112], ["Sc", 0.8564, 0.5325, 0.9994], ["Sc", 0.1159, 0.5959, 0.4209], ["Sc", 0.2915, 0.1099, 0.8257], ["Sc", 0.392, 0.8152, 0.3482], ["Sc", 0.0817, 0.4719, 0.1746], ["O", 0.6644, 0.6404, 0.7122], ["O", 0.2199, 0.7981, 0.2201], ["O", 0.2146, 0.9622, 0.8963], ["Sc", 0.4653, 0.4063, 0.7528], ["O", 0.9685, 0.1688, 0.1086], ["O", 0.9961, 0.9457, 0.6874], ["Sc", 0.902, 0.8481, 0.8291], ["O", 0.4358, 0.0295, 0.7467], ["O", 0.8897, 0.4921, 0.7853], ["Ti", 0.7323, 0.1767, 0.6391], ["Sc", 0.2795, 0.3565, 0.9948], ["O", 0.4151, 0.3412, 0.3558], ["O", 0.8828, 0.7405, 0.6623], ["O", 0.8073, 0.5245, 0.5277], ["O", 0.3251, 0.3079, 0.8187], ["O", 0.6645, 0.2997, 0.0884], ["Ti", 0.564, 0.9711, 0.8319], ["Ti", 0.8852, 0.014, 0.1102], ["Sc", 0.8629, 0.5204, 0.3352], ["O", 0.0254, 0.4665, 0.3487], ["Sc", 0.6709, 0.4221, 0.4782], ["O", 0.4278, 0.6793, 0.2117], ["O", 0.992, 0.8875, 0.2106], ["O", 0.6919, 0.0655, 0.492], ["O", 0.7487, 0.3693, 0.3306], ["Sc", 0.1334, 0.8765, 0.0234], ["O", 0.6756, 0.573, 0.0135], ["O", 0.4374, 0.5208, 0.9104], ["O", 0.7738, 0.6628, 0.2489], ["Ti", 0.8126, 0.5983, 0.6797], ["Sc", 0.3823, 0.681, 0.8435], ["O", 0.3606, 0.3459, 0.6043], ["Ti", 0.8692, 0.8002, 0.2805], ["O", 0.9628, 0.9484, 0.9799], ["Sc", 0.9729, 0.8293, 0.5367], ["O", 0.1265, 0.7482, 0.5569], ["O", 0.1943, 0.2046, 0.4757], ["Sc", 0.0689, 0.1236, 0.5866], ["O", 0.0684, 0.7738, 0.8634], ["O", 0.5318, 0.0292, 0.9763], ["Ti", 0.6674, 0.7359, 0.9035], ["O", 0.2623, 0.7323, 0.9886], ["O", 0.3161, 0.806, 0.6965], ["O", 0.9666, 0.6983, 0.3789], ["O", 0.8281, 0.8817, 0.4224], ["O", 0.2241, 0.5224, 0.0558], ["O", 0.8279, 0.6925, 0.8969], ["Sc", 0.3639, 0.959, 0.5899], ["O", 0.3691, 0.6705, 0.4577], ["O", 0.2158, 0.0473, 0.6705], ["O", 0.439, 0.1067, 0.4839], ["O", 0.173, 0.3146, 0.1603], ["O", 0.2792, 0.9304, 0.4225], ["Sc", 0.4207, 0.5265, 0.3403], ["Sc", 0.5284, 0.2886, 0.2142], ["Sc", 0.619, 0.9736, 0.1282], ["Ti", 0.9523, 0.3431, 0.8186], ["O", 0.8828, 0.1604, 0.5489], ["O", 0.6362, 0.3022, 0.6038], ["Sc", 0.6157, 0.6538, 0.1718], ["Ti", 0.2812, 0.6628, 0.1466], ["O", 0.0602, 0.2705, 0.7006], ["Sc", 0.8193, 0.2809, 0.1708], ["O", 0.179, 0.0281, 0.1585], ["Sc", 0.1554, 0.8794, 0.7422], ["O", 0.776, 0.9032, 0.18], ["O", 0.5415, 0.4832, 0.2039], ["O", 0.2375, 0.5741, 0.7785], ["Sc", 0.1942, 0.3941, 0.7063], ["Ti", 0.5601, 0.0227, 0.4045], ["O", 0.721, 0.8855, 0.8515], ["Sc", 0.1247, 0.6028, 0.9181], ["O", 0.5036, 0.8689, 0.5084], ["O", 0.5683, 0.5646, 0.4456], ["O", 0.4386, 0.5847, 0.6792], ["O", 0.0922, 0.4189, 0.8759], ["O", 0.537, 0.898, 0.2815], ["O", 0.1767, 0.4997, 0.5569], ["O", 0.5214, 0.7961, 0.8295], ["Ti", 0.342, 0.2493, 0.4765], ["O", 0.8266, 0.2436, 0.7586], ["O", 0.0082, 0.6041, 0.0564], ["O", 0.611, 0.7928, 0.0534], ["Sc", 0.1417, 0.9441, 0.3127], ["Sc", 0.2702, 0.645, 0.6119], ["Sc", 0.5337, 0.6883, 0.5769], ["O", 0.4263, 0.3115, 0.0742], ["O", 0.6622, 0.0965, 0.7647], ["O", 0.5949, 0.3416, 0.8551], ["Ti", 0.8534, 0.0548, 0.423], ["O", 0.2303, 0.5617, 0.2791], ["O", 0.8957, 0.444, 0.1649], ["Ti", 0.1253, 0.1723, 0.1013]]}, "run_times": ["r²SCAN and HSE06 on the channel's crystal in our DFT code (8 atoms): 8 s on 16 vCPUs (Intel Xeon).", "melt, quench and vibrations of the glass with PET-MAD, 6 runs (106 atoms): 1,505 to 1,633 s each on 4 vCPUs (AMD EPYC).", "r²SCAN relaxation of the glass in our DFT code, 6 runs (106 atoms): 183 to 1,069 s each on 16 vCPUs (Intel Xeon).", "levels of the glass in our DFT code, once with HSE06 and twice with dielectric-dependent PBE0, 6 runs (106 atoms): 394 to 716 s each on 16 vCPUs (Intel Xeon).", "melt and quench of the insulator on the channel with PET-MAD, 10 runs (278 atoms): 674 to 1,589 s each on 16 vCPUs (AMD EPYC, Intel Xeon).", "r²SCAN relaxation of the stack in our DFT code, 10 runs (374 atoms): 216 to 504 s each on 16 vCPUs (Intel Xeon)."]}